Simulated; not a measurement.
{"formula": "La2CCl", "space_group": "R-3m", "property": "plasma frequency and Fermi velocity", "method": {"name": "r²SCAN", "program": "The DFT code and BoltzTraP2 26.3.1", "known_error": "In our tests on 28 metals, its plasma frequencies missed the measured ones by 13% in the median and were mostly too high, most of all in the magnets Fe and FeSn, at 1.7 and 2.6 times the measured."}, "notes": ["BoltzTraP2 interpolated the bands from 264 irreducible k-points. The sums over the Fermi surface are at 300 K, without spin–orbit coupling. The plasma frequency is Drude's, unscreened. All electrons are taken to have one mean free path λ, which isn't calculated. Correlations that make electrons heavier are left out."], "structure": {"cell": {"a": 3.865, "c": 21.957}, "sites": [["La", "6c", 0, 0, 0.2686], ["C", "3a", 0, 0, 0], ["Cl", "3b", 0, 0, 0.5]], "relaxed_in": "r²SCAN", "starting_structure": "a measured one from the Crystallography Open Database"}, "values": {"plasma_frequency_eV": 3.5, "rms_fermi_velocity_1e5_m_per_s": 5.17, "resistivity_times_mean_free_path_1e-16_ohm_m2": 21.6, "lowest_plasma_frequency_eV": 1.77, "highest_plasma_frequency_eV": 4.09, "resistivity_times_mean_free_path_along_best_axis_1e-16_ohm_m2": 15.9, "resistivity_times_mean_free_path_along_worst_axis_1e-16_ohm_m2": 75.7}, "ground_state": {"method": "r²SCAN", "program": "dft", "energy_above_hull_meV_per_atom": 0, "magnetic_order": "none"}, "notes_on_the_results": {"notes": ["The plasma frequency is 4.09 eV in the ab plane and 1.77 along c, with a root mean square of 3.50. On their own k-mesh, these sums have 0.41 states per eV and atom at the Fermi level.", "The resistivity times λ is 15.9 × 10⁻¹⁶ Ω m² in the ab plane and 75.7 along c, with a harmonic mean of 21.6."]}, "run_times": {"this_property": ["r²SCAN single point with band energies, 3 runs (4 atoms, 500 k-points): from 10 s (bands at 98 k-points) to 16 s (bands at 320 k-points) on 4 vCPUs (AMD EPYC), summing to 37 s.", "BoltzTraP2, band interpolation and Boltzmann transport, 2 runs (4 atoms): 3 s (1 band, 98 irreducible k-points) and 3 s (2 bands, 264 irreducible k-points) on 4 vCPUs (Intel Xeon).", "Together these used 2.9 vCPU-minutes."]}}